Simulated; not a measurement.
{"formula": "IrSiSe", "space_group": "P2_1/c", "property": "large polarons", "method": {"name": "r²SCAN, by Fröhlich's model and Feynman's solution of it, from the band masses, the Born charges and the vibrations at Γ", "program": "dft", "known_error": "In our tests on six simple semiconductors and halides, the electrons' coupling lay within 20% of the value that follows from measurements in five (listed by Devreese, arXiv:cond-mat/0004497) and was half of it in CuCl (whose measured phonon we took from memory), and holes, edges of d or f bands and compounds of Pb, Bi or Po weren't tested."}, "notes": ["Spin–orbit coupling is left out. Where an edge is made of the levels of Ir or Se, other than s levels, it can change that carrier's mass severalfold, and the other values change with the mass.", "Masses are in electron masses, at the polar phonons' energy from each band edge, and α is the Fröhlich coupling. The model leaves out short-range forces, which can trap a carrier whatever its α.", "Here k is in the reciprocal vectors of the cell that is given.", "The remaining notes are on the crystal's structure and ground state.", "The gap in r²SCAN is typically 20 to 30% too narrow, by our tests."], "caution": "Some of these results are doubtful; see the notes after them.", "values": {"electron_frohlich_coupling": 0.169, "electron_polaron_binding_meV": 7.6, "electron_polaron_mass_m_e": 0.43, "hole_frohlich_coupling": 0.177, "hole_polaron_binding_meV": 8.0, "hole_polaron_mass_m_e": 0.45, "mean_longitudinal_polar_phonon_meV": 45}, "structure": {"cell": {"a": 6.073, "b": 6.058, "c": 6.115, "beta": 112.23}, "sites": [["Ir", "4e", 0.2195, 0.0107, 0.2064], ["Si", "4e", 0.1518, 0.1384, 0.8237], ["Se", "4e", 0.3402, 0.6157, 0.1388]], "relaxed_in": "r²SCAN", "starting_structure": "a guess, made by putting other elements into another crystal's structure, and relaxing or resizing it with learned potentials"}, "ground_state": {"method": "r²SCAN", "program": "dft", "energy_above_hull_meV_per_atom": 0, "magnetic_order": "none"}, "notes_on_the_results": {"notes": ["ε∞ is 14.73 and ε₀ is 18.6, and 1/ε∞ − 1/ε₀, as a mean over directions, is 0.0142. The longitudinal polar modes that screen most lie between 26 and 59 meV.", "Electrons, at a point near k = (0.14, 0.39, −0.4): the conductivity mass is 0.42, and α uses ⟨√m⟩² = 0.44. Summed over the polar modes, α is 0.17, and with a mean phonon of 45 meV the length √(ħ/2mω) is 13.9 Å. The polaron is bound by 7.6 meV, and its mass is 0.43. Another valley at Γ, 0.07 eV further from the gap, is left out.", "Holes, at the zone-boundary point k = (0, 0.5, 0.5): the conductivity mass is 0.43, and α uses ⟨√m⟩² = 0.49, over 2 bands. Summed over the polar modes, α is 0.18, and with a mean phonon of 45 meV the length √(ħ/2mω) is 13.1 Å. The polaron is bound by 8.0 meV, and its mass is 0.45. With the band's anisotropy, the coupling is taken to add to the polaron's mass as α = 0.22 would in a round band. By direction and band, the masses run from about 0.17 to 3.4 or more, so one mass stands for them only roughly. Another valley at a point near k = (0.5, 0.41, 0), 0.09 eV further from the gap, is left out.", "With so narrow a calculated gap, ε∞ and a light band's mass can be far off, and the polarons' values with them."]}, "run_times": {"this_property": ["r²SCAN DFPT Γ-point phonons, permittivity and Born charges with their ground state (12 atoms, 5×5×5 k-mesh, further k-points of its own for the field's response): 81 s on 16 vCPUs (AMD EPYC).", "r²SCAN single point with band energies, 2 runs (12 atoms, 48 k-points): 11 s (bands at 105 k-points) and 12 s (bands at 393 k-points) on 16 vCPUs (AMD EPYC).", "r²SCAN single point with band energies, 7 runs (12 atoms, 48 k-points): from 8 s (bands at 1 k-point) to 12 s (bands at 40 k-points) on 4 vCPUs (AMD EPYC), summing to 69 s.", "Together these used 32 vCPU-minutes."]}}